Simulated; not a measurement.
{"formula": "CaLu2O4", "space_group": "Pnma", "property": "point defect", "of": {"defect": "Ca on Lu's site", "site": ["Lu", "4c", 0.0786, 0.25, 0.3876]}, "method": {"name": "r²SCAN supercell at one k-point, searched from several starting structures in PBEsol, corrected for its size, and set against HSE06's band edges", "program": "VASP 6.6.1, with our DFT code for the band edges and the permittivity, and pydefect 0.10.1 for the correction", "known_error": "This sort of defect wasn't checked systematically, but donors' levels deeper than 0.1 eV were 0.4 eV from measured ones on average, and anion vacancies' 0.6 eV; formation energies were 0.5 eV off for Schottky and Frenkel pairs, nearly all in halides, and a like calculation of neutral oxygen vacancies was 0.8 eV off."}, "notes": ["Charges from +1 to −1 were calculated, in a supercell of 84 atoms whose images lie 9.7 Å apart. There, at one mean-value k-point, away from Γ, VASP relaxed eleven defect structures with PBEsol, and then, with r²SCAN, the best at each charge that the defect held. A relaxation stops, often at its first step in the second functional, once it is predicted to gain under 4 meV more in the first or 8 meV in the second, and that gain is counted. One that runs out of steps may have up to 50 meV left. The size correction (after Kumagai and Oba) uses a static permittivity of 18 to 48 by axis. Of two sites it is on the one that is lowest at a charge of −1, by 0.29 eV in PBEsol. Its other charges were started only there, and on another site its levels may differ.", "Only the nearest neighbours are listed, so longer bonds may be left out.", "The remaining notes are on the crystal's structure and ground state.", "The gap in r²SCAN is typically 20 to 30% too narrow, by our tests."], "caution": "Some of these results are doubtful; see the notes after them.", "values": {"stable_charges": null, "transition_levels": null, "formation_energy_with_fermi_level_at_valence_band_top_eV": null, "formation_energy_with_fermi_level_in_mid_gap_eV": null}, "structure": {"cell": {"a": 9.692, "b": 3.285, "c": 11.549}, "sites": [["Ca", "4c", 0.2454, 0.25, 0.1489], ["Lu", "4c", 0.0769, 0.25, 0.8895], ["Lu", "4c", 0.0786, 0.25, 0.3876], ["O", "4c", 0.0781, 0.25, 0.5801], ["O", "4c", 0.2866, 0.25, 0.8185], ["O", "4c", 0.3685, 0.25, 0.5214], ["O", "4c", 0.491, 0.25, 0.2858]], "relaxed_in": "r²SCAN", "starting_structure": "a measured one from the Crystallography Open Database"}, "ground_state": {"method": "r²SCAN", "program": "our DFT code", "energy_above_hull_meV_per_atom": 32, "magnetic_order": "none"}, "notes_on_the_results": {"notes": ["The band edges are HSE06's, by our DFT code, 5.3 eV apart. Aligned by the mean electrostatic potential, HSE06's valence-band top lies 0.94 eV below r²SCAN's, and its conduction-band bottom 0.35 eV above r²SCAN's, whose gap is 4.05 eV with the supercell's settings. Unless it is said below, a deep level stays put while those edges move, so its depth changes by that edge's shift.", "The defect's levels aren't settled, since r²SCAN puts Lu's 4f levels so high that they make much of the valence-band top, and would take a hole that belongs elsewhere.", "What follows is what came out all the same, and none of it is settled. As the Fermi level rises through the gap, the defect's charge goes from 0 to −1. (0/−1) lies 0.60 eV above the valence-band top and 4.75 eV below the conduction-band bottom: its hole traps itself on a pair of O that were 2.85 Å apart. That comes from the closed shell's own orbital, counted from the band edge, which avoids the self-interaction that spreads such a carrier. This level moves with that edge, so HSE06's shift is no part of its depth.", "At a charge of −1, it has 6 O at 2.25 to 2.39 Å, where Lu had 6 O at 2.17 to 2.27 Å. At a charge of 0 the defect has the trapped hole. It is shared by two O, which close from 2.85 to 2.56 Å and hold 37% and 33% of its orbital.", "At a charge of +1 it can rearrange, but the best such structure that was found misses being stable by 0.32 eV where it comes nearest: it has 6 O at 2.23 to 2.51 Å, where Lu had 6 O at 2.17 to 2.27 Å, and lies 0.4 Å off the site, and one O atom has moved 1.2 Å off its site, and two O have formed a bond of 1.54 Å.", "Formation energy, not settled: −0.62 eV with the Fermi level in mid-gap (1.45 eV at the valence-band top and −3.30 eV at the conduction-band bottom), under the conditions of growth that favour the defect most, with chemical potentials, counted from the elements at 0 K, of −5.34 eV for Ca and −8.00 eV for Lu, in equilibrium with O₂ gas at 1000 K and 1 bar, solid CaO from the Materials Project and solid Lu₂O₃ from the Materials Project. Under the conditions that favour it least, it costs 2.67 eV more. Where the energy is below zero, the defect would form until it had moved the Fermi level. These energies put the crystal 32 meV per atom above its competing phases of other formulas, so it is taken as level with them, which narrows the chemical potentials' range or fixes them.", "At a charge of 0 the defect can capture an electron from the conduction-band bottom, which frees 4.75 eV. Its luminescence isn't settled, since its levels aren't, so these numbers are only for information. The atoms then move, by 2.1 amu^½ Å in mass-weighted distance, and give 1.00 eV to phonons, so the emission peaks at 3.75 eV. Of that relaxation, 0.38 eV is the correction for the cell's size, mostly for the ions' polarisation beyond it. The motion and its forces are only those within the cell. By the forces that set off that motion, the phonons' mean energy is 53 meV, and so the Huang–Rhys factor is 19. That makes the band 0.54 eV wide at half its height in the cold, and 0.62 eV at 300 K. The two states' parabolas cross 3.5 eV up, which is the classical barrier to capture without light. Any error in HSE06's gap passes into these energies."]}, "run_times": {"this_property": ["Our DFT code, r²SCAN single point (28 atoms, 24 k-points): 21 s on 4 vCPUs (Intel Xeon 6975P-C).", "Our DFT code, HSE06 single point (28 atoms, 12 k-points): 70 s on 16 vCPUs (Intel Xeon).", "Our DFT code, r²SCAN single point with band energies (28 atoms, 81 k-points, bands at 4 k-points): 30 s on 4 vCPUs (Intel Xeon 6975P-C).", "Our DFT code, r²SCAN DFPT Γ-point phonons, permittivity and Born charges with their ground state (28 atoms, 24 k-points, further k-points of its own for the field's response): 1.8 min on 16 vCPUs (AMD EPYC).", "pydefect, finite-size charge corrections, 18 runs: 2 to 5 s each on 4 vCPUs, summing to 52 s.", "Its runs, timed or not, include those on the perfect crystal, and any on an element, but not those behind its hull of competing phases."]}}